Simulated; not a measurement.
{"formula": "CeEuV2O8", "space_group": "I-4m2", "property": "Mössbauer parameters", "of": {"nucleus": "151Eu"}, "method": {"name": "r²SCAN", "program": "dft", "known_error": "In our tests its isomer shifts missed 26 measured ones by 1.3 mm/s on average, of a range of 14."}, "notes": ["The parameters are for atoms at rest. Velocities are for the γ ray of 21.54 keV. The coupling is eQVzz, for the ground level's tabulated quadrupole moment Q of +903 mb (Stone, IAEA, INDC(NDS)-0833, 2021).", "The isomer shift is against EuF₃, from the density at the nucleus by a straight line that is fitted to the measured shifts of 26 sites. It spreads the shifts of Eu(II) about half as widely again as they are measured. For Eu(III) it has held only in oxides and a fluoride. Beside Cl and Br, r²SCAN left that ion partly divalent, and its shift 4 mm/s too low. We haven't compared this nucleus's calculated couplings with measured ones.", "Spin–orbit coupling is left out, which can move the gradients at and beside Ce and Eu. In our tests it moved some heavy elements' by next to nothing, and Bi's in Bi₂Se₃ by over half.", "The gradients are those of the magnetic state, whose order, uneven filling of the orbitals or slight distortion can give a site a gradient or an asymmetry that the structure's symmetry forbids.", "In a metal, Eu that is really trivalent or of intermediate valence can come out too nearly divalent, with a shift that is several mm/s too low.", "The remaining notes are on the crystal's structure and ground state.", "r²SCAN leaves the 4f electron of trivalent Ce at the Fermi level, which can make an insulator a metal. A partly filled 4f shell has several states in r²SCAN, and a calculation can end in one that is up to 0.1 eV per atom above the lowest. r²SCAN can make the volume of a compound of divalent Eu 5% too small. It also binds trivalent Eu too weakly, by about 0.6 eV for each Eu atom beyond its usual error, in our test against measurement.", "r²SCAN can give a metal moments that are too large, or that the real one lacks, and can choose the wrong order."], "caution": "The crystal's structure or ground state is in some doubt; see the notes after the results.", "values": {"sites": {"Eu": {"isomer_shift_mm_per_s": -4.5, "quadrupole_coupling_mm_per_s": null}}}, "structure": {"cell": {"a": 7.315, "c": 6.425}, "sites": [["Ce", "2a", 0, 0, 0], ["Eu", "2c", 0, 0.5, 0.25], ["V", "2b", 0, 0, 0.5], ["V", "2d", 0, 0.5, 0.75], ["O", "8i", 0.1782, 0, 0.6721], ["O", "8i", 0.3178, 0, 0.0831]], "relaxed_in": "r²SCAN", "starting_structure": "a calculated one, made by putting other elements into a structure from the Materials Project or the Crystallography Open Database and relaxing it with the learned potential PET-OMat"}, "ground_state": {"method": "r²SCAN", "program": "dft", "energy_above_hull_meV_per_atom": 0, "magnetic_order": "ferromagnetic", "kind_of_order_is_decided_in_this_method": false}, "notes_on_the_results": {"notes": ["At Eu the calculation gives a quadrupole coupling eQVzz of +6.70 mm/s, from Vzz = +5.33 along c and η = 0.10 (a coarser mesh of k-points changes it by 0.58 mm/s), with Vzz in 10²¹ V/m².", "No quadrupole coupling is given as a value, since the f shell isn't half full, and this calculation can't be relied on for which of its orbitals are filled.", "No hyperfine field is given, since in our tests at Eu and Gd its contact part was 3 to 8 times the whole measured field.", "The remaining notes are on the crystal's structure and ground state.", "Its Eu has a moment of about 6 μB, which marks it as trivalent, or nearly so. The real trivalent ion has no moment in its ground state, since its orbital moment, which is left out here, cancels its spin. r²SCAN also puts its one empty majority-spin 4f level at or just above the Fermi level, which closes any real gap or makes it far too narrow.", "The magnetic order is undecided, since the lowest states are too close to rank with confidence.", "The ground state's Fermi level lies less than 0.1 eV above a gap of about 0.5 eV, with 1 electron between them for every 12 atoms, and less than 0.1 eV below a gap of about 0.7 eV, with 1 hole between them for every 12 atoms. r²SCAN puts europium's filled 4f states too high, which often closes a gap, and then makes its magnetic order unreliable. In that functional the crystal's electrons nearly fill whole bands, so the real one may well be a semiconductor."]}, "run_times": {"this_property": ["r²SCAN single point with electric field gradients (24 atoms, 576 k-points, spin-polarised): 6.8 min on 16 vCPUs (AMD EPYC).", "r²SCAN single point with electric field gradients (24 atoms, 256 k-points, spin-polarised): 9.7 min on 32 vCPUs (Intel Xeon).", "Together these used 7.0 vCPU-hours."]}}